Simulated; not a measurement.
{"reaction": "[LiH]2 → 2 LiH", "what": "Splitting the dimer of lithium hydride, in the gas", "about": "Each species is calculated as one uncharged molecule in vacuum, in its lowest form found, whatever its form in a real solid, liquid or vapour. Molecules are chosen to fill series, and some have never been made.", "series": ["Splitting the dimer of MH, in the gas", "Splitting the dimer of LiZ, in the gas"], "method": {"program": "The DFT code, in Gaussian basis sets, with all electrons and scalar relativity (X2C).", "structures": "Shapes, conformers and spins were searched with the learned potential OrbMol-v2. The lowest few of each spin were then relaxed in PBE0-D3(BJ), which also gave the harmonic vibrations. That used x2c-TZVPPall on C and H, and the energies' basis on other atoms.", "energies": "Single points on those structures, each with a search for lower electronic states, in x2c-TZVPPall (quadruple zeta from K on) with added diffuse functions, and with no counterpoise correction. Open shells are unrestricted, and so is a singlet where that lowers it. Each species has the spin that is lowest in ωB97M-V, which is the main method. ωB97M(2) is a double hybrid.", "CCSD(T)": "On restricted Hartree–Fock orbitals, in x2c-TZVPPall, plus MP2's change on going to x2c-QZVPPall with added diffuse functions. Hf to Hg instead have cc-pwCVTZ-PP and cc-pwCVQZ-PP, with core potentials. The valence is correlated, with any shells just under it, and the rest is frozen. It isn't extrapolated to a complete basis.", "thermal_terms": "An ideal gas at 1 bar, of rigid rotors with PBE0-D3(BJ)'s unscaled harmonic vibrations. The entropy of modes under about 100 cm⁻¹ is damped by Grimme's formula. Only one conformer counts, so entropies and free energies of floppy molecules are rough. All the methods share these terms, and the spin–orbit shift.", "charges_and_bond_orders": "Intrinsic charges and spin populations come from the DFT code's own form of intrinsic atomic orbitals, and bond orders are Wiberg–Mayer indices in similar orbitals.", "spin_orbit_coupling": "Only degenerate radicals' first-order lowering is counted, from their PBE0 orbitals, or for a free atom from the DFT code's built-in PBE atom."}, "check_against_measurements": "This reaction counts as unchecked, as the check had too few cases like it. On 20 measured enthalpies of splitting dimers (halides of Li, Na, K, Al, Ga, In, Sn and Fe, and Al2Me6), ωB97M-V is off by a mean of 5 kJ/mol (3.1%), and passes the marks that were set beforehand.", "check_of_the_search": "Of 139 random reactions that were searched again, with 2.5 times the effort and other random starts, 0 of 263 species and 2 of 32 saddles came out over 4 kJ/mol lower. The largest fall in a barrier was 41 kJ/mol (13%). The reaction enthalpies moved by a mean of 0.1 kJ/mol (0.04%). That leaves out 1 whose repeat hadn't ended.", "products_less_reactants": {"enthalpy_at_298_K_kJ_per_mol": {"ωB97M-V": 190.2, "PBE0-D3(BJ)": 200.6, "r²SCAN-D4": 194.7, "ωB97M(2)": 195.7, "CCSD(T)": 198.8}, "agreement": "The 5 values agree on its sign. They span 10 kJ/mol, or 5% of ωB97M-V's.", "its_parts_kJ_per_mol": {"ωB97M-V electronic energy": 198.6, "spin–orbit shift": 0.0, "PBE0-D3(BJ) zero-point energy": -14.6, "heating to 298 K": 6.1}, "PBE0-D3(BJ)_entropy_at_298_K_J_per_mol_K": 125, "ωB97M-V_Gibbs_energy_at_1_bar_kJ_per_mol": {"298 K": 153, "500 K": 127, "700 K": 102}, "D3(BJ)_dispersion's_part_of_PBE0's_value_kJ_per_mol": 2.4}, "ceilings_on_the_rate": {"method": "A rough ceiling, as no path was searched: the equilibrium constant, times the rate at which the two products would rejoin if every collision of hard spheres 5 Å across did so, and at most kT/h. A barrier to rejoining, a change of spin or the need to line up makes the real rate lower, perhaps by powers of ten. It's the forward rate alone, in the high-pressure limit, so a small molecule at a reactor's pressure can be far slower, and a surface far faster. The rates aren't checked against measurements, and an error of 10 kJ/mol changes one 8-fold at 300 °C. The methods share their entropies, whose error can be tenfold too, and isn't in the spread.", "200 °C": {"log10_of_the_rate_per_s": {"ωB97M-V": -4.4, "PBE0-D3(BJ)": -5.6, "r²SCAN-D4": -4.9, "ωB97M(2)": -5.1, "CCSD(T)": -5.4}, "spread_across_methods_in_powers_of_ten": 1.1, "in_ωB97M-V": {"set_by": "the products' parting", "ΔH_kJ_per_mol": 191, "log10_of_the_prefactor_of_exp(−ΔH/RT)_per_s": 16.6}}, "300 °C": {"log10_of_the_rate_per_s": {"ωB97M-V": -0.8, "PBE0-D3(BJ)": -1.8, "r²SCAN-D4": -1.2, "ωB97M(2)": -1.3, "CCSD(T)": -1.6}, "spread_across_methods_in_powers_of_ten": 0.9, "in_ωB97M-V": {"set_by": "the products' parting", "ΔH_kJ_per_mol": 191, "log10_of_the_prefactor_of_exp(−ΔH/RT)_per_s": 16.6}}, "400 °C": {"log10_of_the_rate_per_s": {"ωB97M-V": 1.7, "PBE0-D3(BJ)": 0.9, "r²SCAN-D4": 1.4, "ωB97M(2)": 1.3, "CCSD(T)": 1.1}, "spread_across_methods_in_powers_of_ten": 0.8, "in_ωB97M-V": {"set_by": "the products' parting", "ΔH_kJ_per_mol": 191, "log10_of_the_prefactor_of_exp(−ΔH/RT)_per_s": 16.5}}}, "species": [{"species": "[LiH]2", "name": "lithium hydride dimer", "formula": "H2Li2", "spin": "singlet", "starts_relaxed": {"by the learned potential": 40, "by DFT, until clearly higher": 3}, "in_PBE0-D3(BJ)": {"bonds_to_the_centre": [{"ligand": "H", "count": 2, "binds": "bridging", "distances_Å": {"Li–H": [1.75, 1.75]}, "sum_of_those_bonds'_orders": 0.43, "ligand's_intrinsic_charge_e": -0.74}], "angles_degrees": {"H–Li–H": [99]}, "distance_between_the_centres_Å": 2.268, "bond_order_between_the_centres": 0.07, "centre's_charge_e": {"intrinsic": 0.74, "Bader": 0.88}, "dipole_moment_D": 0.0, "highest_filled_level_eV": -5.81, "orbital_gap_eV": 5.36, "zero_point_energy_kJ_per_mol": 31.4, "entropy_at_298_K_J_per_mol_K": 216, "strongest_harmonic_infrared_bands_[cm⁻¹,km/mol]": [[600, 732], [979, 910], [1071, 849]], "atoms_Å": "Li 0.000 0.000 0.000; H -0.458 1.688 -0.050; Li -2.019 0.984 0.313; H -1.561 -0.705 0.363"}}, {"species": "LiH", "name": "lithium hydride", "formula": "HLi", "spin": "singlet", "starts_relaxed": {"by the learned potential": 8, "by DFT, until clearly higher": 1}, "in_PBE0-D3(BJ)": {"bonds_to_the_centre": [{"ligand": "H", "count": 1, "distances_Å": {"Li–H": 1.6}, "bond_order": 0.64, "relaxed_force_constant_N_per_m": 103, "ligand's_intrinsic_charge_e": -0.62}], "centre's_charge_e": {"intrinsic": 0.62, "Bader": 0.89}, "dipole_moment_D": 5.76, "highest_filled_level_eV": -5.44, "orbital_gap_eV": 4.33, "zero_point_energy_kJ_per_mol": 8.4, "entropy_at_298_K_J_per_mol_K": 171, "strongest_harmonic_infrared_bands_[cm⁻¹,km/mol]": [[1406, 159]], "atoms_Å": "Li 0.000 0.000 0.000; H -1.571 -0.214 -0.213"}}], "notes_on_the_results": {"remarks": ["The dimer is bridged by 2 H."]}, "run_times": ["search over shapes, conformers and spins, with the learned potential OrbMol-v2, 2 runs (2 to 4 atoms): 12 to 25 s each on 4 vCPUs (AMD EPYC).", "PBE0-D3(BJ) relaxations and vibrations, in the DFT code, 2 runs (2 to 4 atoms): 7 to 25 s each on 4 vCPUs (AMD EPYC).", "single points in four functionals, with PBE0's charges and bond orders, in the DFT code, 2 runs (2 to 4 atoms): 15 to 17 s each on 4 vCPUs (AMD EPYC).", "CCSD(T) in a triple-zeta basis, and MP2 in a quadruple-zeta one, in the DFT code, 2 runs (2 to 4 atoms): 4 to 6 s each on 4 vCPUs (AMD EPYC)."]}